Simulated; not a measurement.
{"fragment": "N2", "formula": "N2", "face": "Mo₅Si₃(110)", "about": "Part of a network of reactions for the thermal atomic layer deposition of Mo5Si3 on itself. The slab was cut from the crystal at rev-vdW-DF2's lattice (a = 9.661, c = 4.905 Å), and is 6.8 Å thick, with its lowest 39% of atoms held and Si outermost. In rev-vdW-DF2 it had the lowest surface energy of 18 endings of 3 low-index faces that aren't polar, each in its smallest cell, at chemical potentials midway between those of the film's equilibria with its two neighbouring solids. In rev-vdW-DF2's tests of this slab with Cl, CO and an adatom, a finer k-mesh than the energies' moved an energy of adsorption by up to 0.01 eV (0.7%), a wider cell (where the site was the same) by 0.010 eV (0.5%), and more held layers by 0.11 eV (5.8%), where the percentages are of those energies' mean size.", "method": "Plane-wave PAW DFT. rev-vdW-DF2 made the structures and vibrations, from starts that learned potentials proposed, and r²SCAN+rVV10, optB88-vdW and RPBE are single points on those structures. optB88-vdW is close kin to rev-vdW-DF2, so their agreement shows little, and RPBE has no dispersion, so it binds large fragments too weakly. A star marks what is adsorbed. Each fragment is alone in its cell on a clean face, where a film that grows is crowded and rough. Energies are electronic, with no zero-point energy unless they say so. The slab is Mo30Si24, with its lowest 21 atoms held, in a cell of 1.01 nm² by 22.5 Å, with a dipole correction. Its k-mesh is 2×2 shifted for structures and 3×3 for energies, which are extrapolated from a Gaussian smearing of 0.2 eV. Each energy had a search for lower electronic states. rev-vdW-DF2's also tested for a magnet, and the other methods have spin only where it found one. Free molecules and solids were relaxed in rev-vdW-DF2 too, in cells and meshes of their own, and each method has one cutoff for them and the slab. Atoms count as bonded within 1.22 times the sum of their covalent radii plus 0.1 Å, and hollows of different stacking aren't told apart. Wavenumbers are with the slab held still, so by the reduced mass the stretch of a bond to one of its atoms is too low, by up to about half where that atom is much the lighter.", "search": "The learned potential PET-MAD relaxed 40 starts, which were made by docking it at random sites. It then tried 16 changes to the lowest. Another learned potential relaxed 48 more starts. DFT relaxed 4 of the proposed structures.", "known_errors": ["Against 9 binding energies of H, O and small molecules on Ru, Rh and Ir, derived from measurements, the mean absolute error was 0.33 eV (29% of the mean size) in rev-vdW-DF2, 0.49 (43%) in r²SCAN+rVV10, 0.33 (29%) in optB88-vdW and 0.29 (25%) in RPBE. In rev-vdW-DF2, all of them were too strong. RPBE's error is mostly that of NH₃ and two alkanes, which it binds too weakly or not at all. In rev-vdW-DF2, 7 differences between them of over 0.2 eV (0.61 on average) were 25% off, and 100% had the right sign. So rev-vdW-DF2 missed our pass mark (0.2 eV and 25%, with differences under 50% off and 85% right in sign). Trends between faces are barely tested. No measured case had a halogen, a precursor or a large ligand, or was on Mo or a compound.", "A random 75 early fragments were searched again, about three times as hard and from another seed. In rev-vdW-DF2 that found a state over 0.1 eV lower (3% of a mean formation energy) in 6 of them, by at most 0.8 eV. The larger ones among them had had about 50 to 65 starts on PET-MAD, where later ones have 112."], "adsorption_energy_eV": {"reaction": "N2(g) → N2*", "rev-vdW-DF2": -0.49, "r²SCAN+rVV10": -0.5, "optB88-vdW": -0.5, "RPBE": -0.05, "range": "0.45 eV, 117% of their mean size (0.01 eV without RPBE)", "signs": "agree"}, "formation_energy_eV": {"reaction": "2 NH3(g) → N2* + 3 H2(g)", "rev-vdW-DF2": 1.2, "r²SCAN+rVV10": 1.48, "optB88-vdW": 1.05, "RPBE": 1.56, "range": "0.51 eV, 39% of their mean size (0.43 eV without RPBE)", "signs": "agree"}, "desorption": {"about": "Whole, by detailed balance with an ideal gas, assuming that every collision sticks with no barrier, on 15 sites a nm². It may react sooner. The adsorbate's atoms vibrate harmonically on a rigid slab, with imaginary modes and those under 50 cm⁻¹ raised to that, which understates the entropy of what is loosely bound.", "°C": [200, 300, 400], "rev-vdW-DF2_zero_point_change_on_adsorbing_eV": 0.06, "free_energy_of_adsorption_at_10_Pa_eV": {"rev-vdW-DF2": [0.63, 0.85, 1.08], "r²SCAN+rVV10": [0.61, 0.84, 1.06], "optB88-vdW": [0.62, 0.84, 1.06]}, "log10_rate_constant_per_s": {"rev-vdW-DF2": [10.9, 11.7, 12.2], "r²SCAN+rVV10": [10.7, 11.5, 12.0], "optB88-vdW": [10.8, 11.6, 12.1], "range": [0.2, 0.2, 0.2]}, "unbound_at_this_structure_or_too_weakly_bound_for_a_rate_in": ["RPBE"]}, "in_rev-vdW-DF2": {"bonded": "N to 1 Mo", "bonds_to_the_slab_Å": {"N2–Mo(s)": [2.07]}, "own_bonds_Å": {"N1–N2": 1.12}, "bader_charge_e": -0.29, "bader_charges_e": {"N1": 0.04, "N2": -0.34}, "work_function_eV": {"clean": 4.92, "with_it": 4.96}, "d_band_centre_of_the_bonded_atoms_when_clean_eV": -0.32, "largest_move_of_a_slab_atom_Å": 0.21, "wavenumbers_cm-1": "70 87 309 357 365 2114", "poses_and_their_eV_above_it_on_the_structures_mesh": [["N to 1 Mo", 0.0], ["N to 2 Mo; N to 1 Mo", 0.12], ["no bond to the slab", 0.43]], "structure_Å": "N1 0.00 0.00 2.26; N2 0.19 0.20 1.17; Mo(s) 0.61 0.66 -0.80"}, "run_times": ["a search for a fragment's poses with the learned potential PET-MAD (56 atoms): 97 s on 16 vCPUs (AMD EPYC).", "relaxations with a learned potential, and not DFT (56 atoms): 6 s on one shared H100.", "rev-vdW-DF2 relaxation of a slab, 5 runs (54 to 56 atoms): 20 to 219 s each on 16 vCPUs (AMD EPYC, Intel Xeon).", "rev-vdW-DF2 single point on a slab, with a search for lower electronic states, 3 runs (54 to 56 atoms): 14 to 191 s each on 16 vCPUs (AMD EPYC, Intel Xeon).", "r²SCAN+rVV10 single point on a slab, with a search for lower electronic states, 2 runs (54 to 56 atoms): 101 to 105 s each on 16 vCPUs (AMD EPYC, Intel Xeon).", "optB88-vdW single point on a slab, with a search for lower electronic states, 2 runs (54 to 56 atoms): 19 to 72 s each on 16 vCPUs (AMD EPYC, Intel Xeon).", "RPBE single point on a slab, with a search for lower electronic states, 2 runs (54 to 56 atoms): 16 to 79 s each on 16 vCPUs (AMD EPYC, Intel Xeon).", "rev-vdW-DF2 force constants of an adsorbate by finite differences in the DFT code (56 atoms): 247 s on 16 vCPUs (AMD EPYC)."]}